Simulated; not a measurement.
{"formula": "PuSeF", "space_group": "P2_1/m", "property": "band gap", "method": {"name": "HSE06, without phonons or spin–orbit coupling", "program": "dft", "known_error": "We have no test on such magnets, and in our tests on four magnetic dioxides of actinides HSE06 missed the measured gap by 0.3 eV on average."}, "notes": ["Whether the gap is direct is judged in the zone of the magnetic cell, which is twice as large as the crystal's primitive cell and folds its bands.", "Spin–orbit coupling, which is left out, splits a partly filled f shell, and may change this gap markedly.", "The remaining notes are on the crystal's structure and ground state.", "A partly filled 5f shell has several states in r²SCAN, and a calculation can end in one that is up to 0.1 eV per atom above the lowest, with another gap and another ranking of the magnetic orders.", "r²SCAN puts the filled 5f levels of plutonium too high and the empty ones too low, so the real gap may be much wider than r²SCAN's.", "r²SCAN can choose the wrong magnetic order, or give one to a crystal that really has none."], "caution": "The crystal's structure or ground state is in some doubt; see the notes after the results.", "values": {"band_gap_eV": 1.86, "gap_type": "indirect", "least_direct_gap_eV": 1.93, "band_gap_with_spin_orbit_eV": null}, "structure": {"cell": {"a": 5.74, "b": 4.239, "c": 6.506, "beta": 112.17}, "sites": [["Pu", "2e", 0.161, 0.25, 0.2925], ["Se", "2e", 0.6873, 0.25, 0.3542], ["F", "2e", 0.9106, 0.25, 0.8936]], "relaxed_in": "r²SCAN", "starting_structure": "a calculated one from the Alexandria database"}, "ground_state": {"method": "r²SCAN", "program": "dft", "energy_above_hull_meV_per_atom": 41, "band_gap_eV": 0.31, "band_gap_with_spin_orbit_eV": 0.33, "magnetic_order": "antiferromagnetic", "kind_of_order_is_decided_in_this_method": false}, "notes_on_the_results": {"notes": ["HSE06 with spin–orbit coupling isn't set up here for magnets. The change that the coupling makes in r²SCAN would leave a gap of 1.88 eV, but what it does to this partly filled shell there needn't hold in HSE06.", "The remaining notes are on the crystal's structure and ground state.", "The ground state's moments on plutonium are the spins alone, without the orbital moments that spin–orbit coupling brings. The real moments on plutonium, and their order, may be quite different, or they may vanish.", "The magnetic order is undecided, since the lowest states are too close to rank with confidence."]}, "run_times": {"this_property": ["HSE06 single point with band energies, 2 runs (12 atoms, 30 k-points, bands at 7 k-points, spin-polarised): 6.6 to 13 min each on 16 vCPUs (Intel Xeon).", "PBEsol+U single point, 2 runs (12 atoms, 8 k-points, spin-polarised): 11 to 36 s each on 4 vCPUs (Intel Xeon).", "PBEsol+U search for the lowest filling of the orbitals (12 atoms, 8 k-points, spin-polarised, light settings): 5.7 min on 4 vCPUs (Intel Xeon).", "Together these used 5.7 vCPU-hours."]}}